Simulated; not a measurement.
{"film": "amorphous In–Zn oxide (In:Zn = 2:1)", "defect": "one H in an oxygen vacancy", "method": "Plane-wave PAW DFT in VASP 6.6.1, with the potentials In_d, Ga_d_GW, Zn, O and H, at 450 eV, in a periodic amorphous cell of about 72 metal atoms, made self-consistent at the one k-point (¼, ¼, ¼). Each run begins with a rough one in PBEsol, which in a charged cell gives a BRMIX warning, as it starts from neutral atoms. Every run is a single point at a structure that r²SCAN relaxed in our DFT code, in a cell that a learned potential had quenched. A defect's structure is a minimum from a search about one site. It needn't be the lowest there, nor its charge the stable one. The cell has one defect for about 100 O, and a uniform background cancels any charge. Its O are matched to the perfect film's by the least movement, which also names any vacant site, and a distance from the defect is from the nearest of that site and its H. r²SCAN and LAK are meta-GGAs, and HSE06 is a screened hybrid. A quadrupole coupling, as NMR sees it, is C_Q = eQV_zz/h, where V_zz is the largest principal value in size of the electric field gradient at the nucleus, with the atoms at rest and no spin. η is that tensor's asymmetry, from 0 to 1, and near 1 the sign of C_Q means little. Q is 2.85783 for ²H, −25.58 for ¹⁷O, 772 for ¹¹⁵In, 107 for ⁷¹Ga and 122 for ⁶⁷Zn, in mb (Pyykkö, Mol. Phys. 116, 1328, 2018), the last good to 8%. The cores are frozen, so their polarisation is left out. The atoms described are any H, any hydroxyl's O, the nearest metal to any H on metal and, where electrons are trapped, the nearby metal or pair of metals whose spheres gain most s electrons in r²SCAN. Beside an H, those must also match the metals that hold the electrons in our DFT code. If that leaves no O or no metal, the most changed one is added, which is that within 4 Å whose 1s level the defect moves most, up or down. In, Ga and Zn count as bonded to O within 2.65, 2.35 and 2.5 Å, and to H within 2.45, 2.2 and 2.25, and H to O within 1.3. Sites with no such form, which can be most of them, give no value. Two sites that lead to one form count once, and a quantity is over those that have it in all its methods.", "film's_making": "The film is modelled by 8 cubic, periodic and stoichiometric cells of 168 atoms, with no surface and no hydrogen of their own. A learned potential cooled each from a melt, at 30 K/ps from 1,900 to 700 K, at no pressure. Most compositions were cooled more slowly, but those like this one then tend to crystallise. r²SCAN relaxed the cells to zero pressure, though a cube keeps a shear stress of about 1 GPa, and aged them: it put a vacancy (neutral, and +2) or a proton at each O, or a hydride beside each metal atom, relaxed, undid that and relaxed again, and kept any form that was over 0.04 eV lower with no O–O or metal–metal bond. A wider search can still find lower ones. A sputtered or ALD film isn't made so, and its structure may differ.", "known_errors": "Against PySCF's r²SCAN with all electrons in 11 small molecules, the gradients at In, Ga and Zn were on average 10 to 12% too small with the usual potentials, and 2 to 4% with semicore ones, which free the next s and p shells. With either they were about 4% too small at O, and 3% too large at H. In four cells of amorphous InGaZnO₄, semicore potentials raised In's by 10%, Ga's by 9% and Zn's by 4%. No value here is corrected for that. In five defects' cells with the usual potentials, a cutoff of 600 eV or four k-points moved an element's in r²SCAN by under 1% on average. No larger cell was tried, and no second code has repeated a film.", "lab_check": "Against seven measured couplings of Zn, Ga and O in crystalline oxides and hydroxides, r²SCAN's median miss was 20%, which misses our bar of 15%, LAK's 20% and HSE06's 18%. r²SCAN's were 20 to 26% too small at three Ga, 43% at the one Zn, and up to 17% too large at three O. With semicore potentials, which we tried afterwards, its median miss was 18%. We found none at In or H, or in a film.", "summary_of": "Quadrupole couplings", "density_g/cm³": 6.48, "cells": 8, "the size of ²H's C_Q at an H on metal at charge +1, in MHz": {"values": 24, "how_many_of_those_are_of_a_form_that": {"leaves a lasting rearrangement of the film": 7, "relaxes to another structure in HSE06": 3, "lies over another that a wider search found at its site": 2}, "mean": {"r²SCAN": 0.052, "LAK": 0.054, "HSE06": 0.054}, "standard_deviation": {"r²SCAN": 0.014, "LAK": 0.014, "HSE06": 0.014}, "least": {"r²SCAN": 0.022, "LAK": 0.022, "HSE06": 0.023}, "most": {"r²SCAN": 0.084, "LAK": 0.086, "HSE06": 0.086}, "mean_by_the_atom's_neighbours,_or_for_a_hydroxyl's_H_by_its_O's": {"In2 (15 values)": {"r²SCAN": 0.053, "LAK": 0.055, "HSE06": 0.054}, "In2Zn (3 values)": {"r²SCAN": 0.038, "LAK": 0.039, "HSE06": 0.039}, "InZn (5 values)": {"r²SCAN": 0.059, "LAK": 0.061, "HSE06": 0.062}}}, "the size of ²H's C_Q at an H on metal at charge −1 (with two electrons trapped on metals), in MHz": {"values": 22, "how_many_of_those_are_of_a_form_that": {"is shallow in r²SCAN, and may ionise in a larger cell": 20, "leaves a lasting rearrangement of the film": 7, "is of a sort that in HSE06 is almost never as stable as charge +1, except in Ga-rich films with no In": 22, "relaxes to another structure in HSE06": 6, "lies over another that a wider search found at its site": 12}, "mean": {"r²SCAN": 0.048, "LAK": 0.05, "HSE06": 0.05}, "standard_deviation": {"r²SCAN": 0.013, "LAK": 0.014, "HSE06": 0.013}, "least": {"r²SCAN": 0.026, "LAK": 0.027, "HSE06": 0.027}, "most": {"r²SCAN": 0.077, "LAK": 0.08, "HSE06": 0.08}, "mean_by_the_atom's_neighbours,_or_for_a_hydroxyl's_H_by_its_O's": {"In2 (11 values)": {"r²SCAN": 0.051, "LAK": 0.053, "HSE06": 0.052}, "InZn (5 values)": {"r²SCAN": 0.043, "LAK": 0.045, "HSE06": 0.045}}}, "the size of ¹¹⁵In's C_Q at a metal with a share of the trapped electrons at charge −1 (with two electrons trapped on metals), in MHz": {"values": 32, "how_many_of_those_are_of_a_form_that": {"is shallow in r²SCAN, and may ionise in a larger cell": 28, "leaves a lasting rearrangement of the film": 8, "is of a sort that in HSE06 is almost never as stable as charge +1, except in Ga-rich films with no In": 32, "relaxes to another structure in HSE06": 8, "lies over another that a wider search found at its site": 14}, "mean": {"r²SCAN": 237, "LAK": 246, "HSE06": 254}, "standard_deviation": {"r²SCAN": 89, "LAK": 90, "HSE06": 94}, "least": {"r²SCAN": 100, "LAK": 104, "HSE06": 118}, "most": {"r²SCAN": 493, "LAK": 507, "HSE06": 522}, "mean_by_the_atom's_neighbours,_or_for_a_hydroxyl's_H_by_its_O's": {"3 O (5 values)": {"r²SCAN": 312, "LAK": 321, "HSE06": 332}, "3 O and 1 H (8 values)": {"r²SCAN": 230, "LAK": 241, "HSE06": 245}, "4 O (16 values)": {"r²SCAN": 225, "LAK": 232, "HSE06": 240}}}, "the size of ¹¹⁵In's C_Q at the nearest metal to an H on metal at charge +1, in MHz": {"values": 17, "how_many_of_those_are_of_a_form_that": {"leaves a lasting rearrangement of the film": 6, "relaxes to another structure in HSE06": 3, "lies over another that a wider search found at its site": 1}, "mean": {"r²SCAN": 203, "LAK": 202, "HSE06": 213}, "standard_deviation": {"r²SCAN": 58, "LAK": 58, "HSE06": 61}, "least": {"r²SCAN": 117, "LAK": 117, "HSE06": 122}, "most": {"r²SCAN": 352, "LAK": 350, "HSE06": 366}, "mean_by_the_atom's_neighbours,_or_for_a_hydroxyl's_H_by_its_O's": {"4 O and 1 H (12 values)": {"r²SCAN": 194, "LAK": 192, "HSE06": 204}, "5 O and 1 H (5 values)": {"r²SCAN": 224, "LAK": 223, "HSE06": 235}}}, "the size of ¹¹⁵In's C_Q at the nearest metal to an H on metal at charge −1 (with two electrons trapped on metals), in MHz": {"values": 12, "how_many_of_those_are_of_a_form_that": {"is shallow in r²SCAN, and may ionise in a larger cell": 12, "leaves a lasting rearrangement of the film": 3, "is of a sort that in HSE06 is almost never as stable as charge +1, except in Ga-rich films with no In": 12, "relaxes to another structure in HSE06": 3, "lies over another that a wider search found at its site": 5}, "mean": {"r²SCAN": 260, "LAK": 257, "HSE06": 274}, "standard_deviation": {"r²SCAN": 111, "LAK": 110, "HSE06": 116}, "least": {"r²SCAN": 94, "LAK": 95, "HSE06": 100}, "most": {"r²SCAN": 438, "LAK": 432, "HSE06": 463}, "mean_by_the_atom's_neighbours,_or_for_a_hydroxyl's_H_by_its_O's": {"4 O and 1 H (7 values)": {"r²SCAN": 259, "LAK": 256, "HSE06": 273}, "5 O and 1 H (4 values)": {"r²SCAN": 243, "LAK": 241, "HSE06": 255}}}, "the size of ¹⁷O's C_Q at the most changed O within 4 Å at charge +1, in MHz": {"values": 24, "how_many_of_those_are_of_a_form_that": {"leaves a lasting rearrangement of the film": 7, "relaxes to another structure in HSE06": 3, "lies over another that a wider search found at its site": 2}, "mean": {"r²SCAN": 2.9, "LAK": 2.7, "HSE06": 3.05}, "standard_deviation": {"r²SCAN": 1.32, "LAK": 1.2, "HSE06": 1.41}, "least": {"r²SCAN": 0.64, "LAK": 0.66, "HSE06": 0.61}, "most": {"r²SCAN": 5.46, "LAK": 4.92, "HSE06": 5.77}, "mean_by_the_atom's_neighbours,_or_for_a_hydroxyl's_H_by_its_O's": {"In3 (6 values)": {"r²SCAN": 4.46, "LAK": 4.1, "HSE06": 4.72}, "In3Zn (6 values)": {"r²SCAN": 2.2, "LAK": 2.08, "HSE06": 2.27}, "In4 (7 values)": {"r²SCAN": 2.16, "LAK": 2.02, "HSE06": 2.28}}}, "the size of ¹⁷O's C_Q at the most changed O within 4 Å at charge −1 (with two electrons trapped on metals), in MHz": {"values": 22, "how_many_of_those_are_of_a_form_that": {"is shallow in r²SCAN, and may ionise in a larger cell": 20, "leaves a lasting rearrangement of the film": 7, "is of a sort that in HSE06 is almost never as stable as charge +1, except in Ga-rich films with no In": 22, "relaxes to another structure in HSE06": 6, "lies over another that a wider search found at its site": 12}, "mean": {"r²SCAN": 3.27, "LAK": 3.05, "HSE06": 3.46}, "standard_deviation": {"r²SCAN": 1.24, "LAK": 1.15, "HSE06": 1.34}, "least": {"r²SCAN": 1.2, "LAK": 1.17, "HSE06": 1.26}, "most": {"r²SCAN": 5.29, "LAK": 4.96, "HSE06": 5.59}, "mean_by_the_atom's_neighbours,_or_for_a_hydroxyl's_H_by_its_O's": {"In2Zn (4 values)": {"r²SCAN": 4.21, "LAK": 3.95, "HSE06": 4.45}, "In3 (6 values)": {"r²SCAN": 4.28, "LAK": 3.94, "HSE06": 4.58}, "In3Zn (3 values)": {"r²SCAN": 2.32, "LAK": 2.17, "HSE06": 2.46}, "In4 (5 values)": {"r²SCAN": 2.34, "LAK": 2.18, "HSE06": 2.43}}}, "the size of ⁶⁷Zn's C_Q at a metal with a share of the trapped electrons at charge −1 (with two electrons trapped on metals), in MHz": {"values": 5, "how_many_of_those_are_of_a_form_that": {"is shallow in r²SCAN, and may ionise in a larger cell": 5, "is of a sort that in HSE06 is almost never as stable as charge +1, except in Ga-rich films with no In": 5, "relaxes to another structure in HSE06": 1, "lies over another that a wider search found at its site": 4, "leaves a lasting rearrangement of the film": 1}, "mean": {"r²SCAN": 20.3, "LAK": 20.8, "HSE06": 20.9}, "standard_deviation": {"r²SCAN": 8.2, "LAK": 8.7, "HSE06": 8.7}, "least": {"r²SCAN": 10.8, "LAK": 10.5, "HSE06": 10.3}, "most": {"r²SCAN": 29.0, "LAK": 30.1, "HSE06": 30.4}}, "the size of ⁶⁷Zn's C_Q at the nearest metal to an H on metal at charge +1, in MHz": {"values": 7, "how_many_of_those_are_of_a_form_that": {"leaves a lasting rearrangement of the film": 1, "lies over another that a wider search found at its site": 1}, "mean": {"r²SCAN": 24.8, "LAK": 25.1, "HSE06": 25.4}, "standard_deviation": {"r²SCAN": 7.5, "LAK": 7.6, "HSE06": 7.6}, "least": {"r²SCAN": 15.6, "LAK": 15.8, "HSE06": 16.1}, "most": {"r²SCAN": 34.9, "LAK": 35.6, "HSE06": 35.5}}, "the size of ⁶⁷Zn's C_Q at the nearest metal to an H on metal at charge −1 (with two electrons trapped on metals), in MHz": {"values": 8, "how_many_of_those_are_of_a_form_that": {"is shallow in r²SCAN, and may ionise in a larger cell": 6, "is of a sort that in HSE06 is almost never as stable as charge +1, except in Ga-rich films with no In": 8, "relaxes to another structure in HSE06": 3, "lies over another that a wider search found at its site": 5, "leaves a lasting rearrangement of the film": 3}, "mean": {"r²SCAN": 19.0, "LAK": 19.3, "HSE06": 19.4}, "standard_deviation": {"r²SCAN": 6.7, "LAK": 6.8, "HSE06": 6.8}, "least": {"r²SCAN": 9.3, "LAK": 9.6, "HSE06": 9.7}, "most": {"r²SCAN": 31.1, "LAK": 31.7, "HSE06": 31.5}}}